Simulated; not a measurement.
{"formula": "SrCu2F8", "space_group": "C2/m", "property": "orbital make-up of the electronic states", "method": {"name": "r²SCAN+rVV10, with Löwdin's projections of the states", "program": "our DFT code", "known_error": "In our tests on 61 crystals, our DFT code and VASP agreed within 0.05 eV on a centre and 1 point on a share nine times in ten, but another choice of orbitals often changes a share by 10 to 60% of itself, and typically moves a centre by 0.1 eV, or by 0.3 for an early metal's d and 0.7 for a metal's p."}, "notes": ["Our DFT code projects the states on free atoms' orbitals, made orthogonal by Löwdin's method, and our own script averages over energy, so counts and shares are approximate.", "A shell's centre is the mean energy of the middle 80% of its filled states, over all its element's atoms, and its marks are the means around their 10% and 90% points. Its count includes its share of the bonds, so a formally empty shell has one too.", "What a shell has below the lowest energy that is counted, as in the 2s bands of N, O and F, is left out, so its count can be short.", "Energies are from the valence-band top, and states are counted down to −12 eV. A shell may have gaps between its marks, so its centre is a mean and needn't be a level. Weight in a distant band can pull a mark far out, and the centre too.", "The shares of the highest filled and the lowest empty state are means over any states that are degenerate with them. Those within 0.3 eV can differ, since a flatter band nearby can outweigh that state.", "The rest of the states lies in shells that aren't named, such as most elements' outer s, or in no orbital, as between the atoms. Most metals' empty p shells aren't projected on, so their neighbours' counts and shares take in part of that weight.", "The empty d shell of Sr is projected on for the shares, and not for the counts.", "The d shell of Sr is wide enough to take in part of the neighbours' states, so its weight in the filled states can be too high.", "The remaining notes are on the crystal's structure and ground state.", "In our tests on oxides and fluorides of Cu or Ag that is beyond divalent, the gap in r²SCAN+rVV10 was typically 45 to 65% narrower than HSE06's, which may itself be too wide."], "caution": "The crystal's structure or ground state is in some doubt; see the notes after the results.", "structure": {"cell": {"a": 8.623, "b": 7.346, "c": 4.858, "beta": 101.37}, "sites": [["Sr", "2a", 0, 0, 0], ["Cu", "4i", 0.3801, 0, 0.72], ["F", "4i", 0.1725, 0, 0.6654], ["F", "4i", 0.4109, 0, 0.2279], ["F", "8j", 0.12, 0.262, 0.2672]], "relaxed_in": "r²SCAN+rVV10", "starting_structure": "a calculated one from the Alexandria database"}, "values": {"filled_shells": {"Cu 3d": {"electrons_per_atom": 8.8, "centre_eV": -2.57, "lower_mark_eV": -5.1, "upper_mark_eV": -0.5}, "F 2p": {"electrons_per_atom": 5.6, "centre_eV": -2.59, "lower_mark_eV": -4.9, "upper_mark_eV": -0.9}}, "shares_within_0.3_eV_of_the_valence_band_top_percent": {"Cu 3d": 54, "F 2p": 43, "the rest": 2}, "shares_within_0.3_eV_of_the_conduction_band_bottom_percent": {"F 2p": 48, "Cu 3d": 48, "Sr 4d": 1, "the rest": 4}, "shares_of_the_highest_filled_state_percent": {"Cu 3d": 55, "F 2p": 43, "the rest": 2}, "shares_of_the_lowest_empty_state_percent": {"Cu 3d": 50, "F 2p": 43, "Sr 4d": 1, "the rest": 6}}, "ground_state": {"method": "r²SCAN+rVV10", "program": "our DFT code", "energy_above_hull_meV_per_atom": 108, "magnetic_order": "none"}, "notes_on_the_results": {"notes": ["The remaining notes are on the crystal's structure and ground state.", "Another structure of this formula, one from Alexandria in space group C2, lies 41 meV per atom below the crystal."]}, "run_times": {"this_property": ["Our DFT code, r²SCAN+rVV10 single point with density of states, 2 runs (11 atoms, 150 k-points, 1,200-point k-mesh for the density of states): 20 to 22 s each on 16 vCPUs (AMD EPYC).", "Of these, the runs added for the analysis of the shells (methods run: r²SCAN+rVV10) used 5.9 vCPU-minutes.", "Of these, the runs added for the analysis of the band edges (methods run: r²SCAN+rVV10) used 5.3 vCPU-minutes.", "A calculation may also rest on runs that weren't added for it."]}}